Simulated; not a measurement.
{"formula": "YCuAl11", "space_group": "C2/m", "property": "plasma frequency and Fermi velocity", "method": {"name": "r²SCAN", "program": "The DFT code and BoltzTraP2 26.3.1", "known_error": "In our tests on 28 metals, its plasma frequencies missed the measured ones by 13% in the median and were mostly too high, most of all in the magnets Fe and FeSn, at 1.7 and 2.6 times the measured."}, "notes": ["BoltzTraP2 interpolated the bands from 16329 irreducible k-points. The sums over the Fermi surface are at 300 K, without spin–orbit coupling. The plasma frequency is Drude's, unscreened. All electrons are taken to have one mean free path λ, which isn't calculated. Correlations that make electrons heavier are left out."], "values": {"plasma_frequency_eV": 6.54, "rms_fermi_velocity_1e5_m_per_s": 7.84, "resistivity_times_mean_free_path_1e-16_ohm_m2": 9.67, "lowest_plasma_frequency_eV": 5.91, "highest_plasma_frequency_eV": 7.22, "resistivity_times_mean_free_path_along_best_axis_1e-16_ohm_m2": 8.15, "resistivity_times_mean_free_path_along_worst_axis_1e-16_ohm_m2": 11.5}, "structure": {"cell": {"a": 5.195, "b": 12.693, "c": 7.014, "beta": 109.56}, "sites": [["Y", "2a", 0, 0, 0], ["Cu", "2d", 0, 0.5, 0.5], ["Al", "2c", 0, 0, 0.5], ["Al", "4e", 0.25, 0.25, 0], ["Al", "8j", 0.1046, 0.3922, 0.2256], ["Al", "8j", 0.1717, 0.1762, 0.355]], "relaxed_in": "r²SCAN", "starting_structure": "a calculated one from the Alexandria database"}, "ground_state": {"method": "r²SCAN", "program": "dft", "energy_above_hull_meV_per_atom": 73, "magnetic_order": "none"}, "notes_on_the_results": {"notes": ["The plasma frequency is 7.22 eV at 16° from [101], 6.44 at 2° from [10−1] and 5.91 along b, with a root mean square of 6.54. On their own k-mesh, these sums have 0.45 states per eV and atom at the Fermi level.", "The resistivity times λ is 8.15 × 10⁻¹⁶ Ω m² at 17° from [101], 9.97 along [10−1] and 11.5 along b, with a harmonic mean of 9.67."]}, "run_times": {"this_property": ["r²SCAN single point with band energies, 25 runs (13 atoms, 240 k-points): from 8 s (bands at 114 k-points) to 73 s (bands at 1,466 k-points) on 16 vCPUs, summing to 9.2 min.", "BoltzTraP2, band interpolation and Boltzmann transport, 4 runs (13 atoms, 9 bands): from 11 s (114 irreducible k-points) to 43 s (2,051 irreducible k-points) on 4 vCPUs (AMD EPYC), summing to 83 s.", "BoltzTraP2, band interpolation and Boltzmann transport, 2 runs (13 atoms, 9 bands): 95 s (5,863 irreducible k-points) and 24 min (16,329 irreducible k-points) on 32 vCPUs (Intel Xeon).", "Together these used 16 vCPU-hours."]}}